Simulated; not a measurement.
{"series": "Crystals of Al and Mo", "what_changes": "the composition, and with it the structure", "about": "These values are gathered from the members' own records, and the series may have further members that aren't given here. A pair of members is compared in the methods that have both. The methods disagree on it if two put it in opposite orders, each by more than any stated margin, and it's otherwise too close to tell if one is within that margin. Signs are counted likewise. A percentage is null where the mean size is within the margin. Agreement between methods doesn't show that they're right.", "quantities": [{"quantity": "the static energy of formation from the elements, in eV an atom", "methods_and_checks": ["Plane-wave PAW DFT, with no Hubbard U or spin–orbit coupling. rev-vdW-DF2 made the structures, and the other functionals are single points on those. Each energy had a search for lower electronic states, and is extrapolated to no smearing. optB88-vdW is close kin to rev-vdW-DF2, so their agreement shows little, and RPBE has no dispersion, which leaves layered and molecular crystals strained or unbound. Against 26 measured enthalpies of formation of silicides and aluminides, the mean absolute error was 0.032 eV an atom (5.9% of the mean size) in rev-vdW-DF2, 0.046 (8.6%) in r²SCAN+rVV10, 0.049 (9.1%) in optB88-vdW and 0.026 (4.8%) in RPBE. In rev-vdW-DF2, 226 differences between them of over 0.1 eV an atom (0.29 on average) were 15% off, and 100% had the right sign. So rev-vdW-DF2 met our pass mark (0.07 eV an atom and 15%, with differences under 50% off and 85% right in sign). Other solids weren't checked."], "members": [{"member": "MoAl12 in Im-3 (204)", "rev-vdW-DF2": -0.123, "r²SCAN+rVV10": -0.108, "optB88-vdW": -0.139, "RPBE": -0.114}, {"member": "MoAl5 in P6_322 (182)", "rev-vdW-DF2": -0.231, "r²SCAN+rVV10": -0.264, "optB88-vdW": -0.235, "RPBE": -0.234}, {"member": "Mo5Al22 in Fdd2 (43)", "rev-vdW-DF2": -0.246, "r²SCAN+rVV10": -0.275, "optB88-vdW": -0.253, "RPBE": -0.248}, {"member": "MoAl4 in Cm (8)", "rev-vdW-DF2": -0.246, "r²SCAN+rVV10": -0.251, "optB88-vdW": -0.264, "RPBE": -0.244}, {"member": "MoAl3 in C2/m (12)", "rev-vdW-DF2": -0.307, "r²SCAN+rVV10": -0.35, "optB88-vdW": -0.317, "RPBE": -0.307}, {"member": "Mo3Al8 in C2/m (12)", "rev-vdW-DF2": -0.319, "r²SCAN+rVV10": -0.367, "optB88-vdW": -0.33, "RPBE": -0.319}, {"member": "Mo3Al in Pm-3n (223)", "rev-vdW-DF2": -0.231, "r²SCAN+rVV10": -0.254, "optB88-vdW": -0.232, "RPBE": -0.234}], "agreement": {"margin": 0.01, "all methods": {"on_each_member's_sign": {"agree": 7, "disagree": 0}, "on_each_pair's_order": {"agree": 17, "disagree": 2, "too_close_to_tell": 2}}, "r²SCAN+rVV10 against rev-vdW-DF2": {"on_each_member's_sign": {"agree": 7, "disagree": 0}, "on_each_pair's_order": {"agree": 17, "disagree": 1, "too_close_to_tell": 3}, "mean_difference": -0.0237, "mean_absolute_difference_as_percent_of_the_mean_size": 11.5, "mean_absolute_difference_in_changes_between_members_as_percent_of_their_mean_size": 36.4}, "optB88-vdW against rev-vdW-DF2": {"on_each_member's_sign": {"agree": 7, "disagree": 0}, "on_each_pair's_order": {"agree": 19, "disagree": 0, "too_close_to_tell": 2}, "mean_difference": -0.00957, "mean_absolute_difference_as_percent_of_the_mean_size": 3.9, "mean_absolute_difference_in_changes_between_members_as_percent_of_their_mean_size": 10.5}, "RPBE against rev-vdW-DF2": {"on_each_member's_sign": {"agree": 7, "disagree": 0}, "on_each_pair's_order": {"agree": 17, "disagree": 0, "too_close_to_tell": 4}, "mean_difference": 0.000429, "mean_absolute_difference_as_percent_of_the_mean_size": 1.1, "mean_absolute_difference_in_changes_between_members_as_percent_of_their_mean_size": 6.4}}}]}